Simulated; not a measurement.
{"formula": "CoSe2", "space_group": "Pa-3", "property": "magnetocrystalline anisotropy and orbital moments", "method": {"name": "r²SCAN with spin–orbit coupling, by second variation with a local stand-in for r²SCAN's exchange–correlation kernel in the spins' response", "program": "dft", "known_error": "We haven't tested its orbital moments against measurements."}, "notes": ["Orbital moments are means over a site's atoms, within atomic spheres, in second variation, and positive where parallel to the atom's spin.", "The finest k-mesh has 250 points, with 118 empty bands and a smearing of 0.1 eV.", "The remaining notes are on the crystal's structure and ground state.", "A real form can lie above another if it is made at high pressure or temperature. DFT can also misrank two forms, as r²SCAN puts rutile above anatase, and hcp Co above bcc.", "Without a U, r²SCAN can turn an insulating sulfide or selenide with moments into a metal, as r²SCAN did GaV₄S₈ in our tests, though most such metals had no gap in HSE06 either.", "r²SCAN can give a metal moments that are too large, or that the real one lacks, and can choose the wrong order."], "caution": "The crystal's structure or ground state is in some doubt; see the notes after the results.", "structure": {"cell": {"a": 5.886}, "sites": [["Co", "4a", 0, 0, 0], ["Se", "8c", 0.381, 0.381, 0.381]], "relaxed_in": "r²SCAN", "starting_structure": "a measured one from the Crystallography Open Database"}, "values": {"anisotropy_constant_MJ_per_m3": null, "spin_magnetisation_T": 0.23, "orbital_moments_μB": {"spins along a": {"Co": 0.044, "Se": 0.004}}}, "ground_state": {"method": "r²SCAN", "program": "dft", "energy_above_hull_meV_per_atom": 10, "magnetic_order": "ferromagnetic"}, "notes_on_the_results": {"notes": ["Spin–orbit coupling is added to the collinear state by second variation. In r²SCAN the spin moments within atomic spheres are Co 1.12, Se −0.04 μB.", "The crystal and its order are cubic, so to second order in the coupling no direction is favoured. The fourth-order constant that is left isn't calculated. In a metal it is usually some hundredths of a MJ/m³, but can be much more where an atom has a large orbital moment.", "The remaining notes are on the crystal's structure and ground state.", "The crystal lies 10 meV per atom above another structure of this formula, one from the Materials Project in space group Pnnm.", "The Co ions lie on a symmetry axis and, by a rough count from the net moment, may have their d level partly filled, and no run started from a Jahn–Teller distortion that alternates from ion to ion. So r²SCAN could have missed a gap that needs such a distortion, or an order of the orbitals or charges."]}, "run_times": {"this_property": ["r²SCAN single point with force-theorem magnetic anisotropy (12 atoms, 250 k-points, spin-polarised): 32 s on 16 vCPUs (AMD EPYC)."]}}